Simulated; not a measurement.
{"material": "amorphous Al₀.₆Sc₀.₄O₀.₉₁N₀.₃₉ on monolayer WSe₂", "family": "amorphous insulators on monolayer channels", "design": {"channel": "WSe2", "host": "Al", "guest": "Sc", "share": 0.4, "nitrogen": 0.3}, "what": "one periodic stack of amorphous Al₀.₆Sc₀.₄O₀.₉₁N₀.₃₉ and monolayer WSe₂, with two interfaces", "formula": "Al36Sc24W12H8N24O58Se24", "method": "A stack is periodic, with one perfect trigonal prismatic sheet of 12 formula units between the two faces of a film of the insulator. The film was melted and quenched alone by the learned potential PET-MAD, with every mass set to 25 u, and four hydrogens on each face, which extra anions balance (two H₂O in an oxide). Restraints kept it within 21 Å, the anions apart, and each hydrogen on an anion near its face. That potential, with D3's dispersion, laid the sheet on the film and set the stack's height. Then r²SCAN+rVV10 relaxed its atoms for up to about eight steps at Γ, and r²SCAN at one other k-point lined up the sheet and the film's middle by the potentials at their atoms. The insulator's edges are medians over 6 cells of the glass alone, which PET-MAD quenched and r²SCAN relaxed. They are from PBE0 with 1/ε∞ of exact exchange, in one snapshot of PET-MAD's zero-point and 300 K vibrations. The sheet is cut from the 2H crystal, as r²SCAN+rVV10 relaxes that. Its edges are the free sheet's in HSE06, each moved as spin–orbit coupling moves r²SCAN's. The code is our DFT code, but for the crystal, the spin–orbit shifts and the glass's ε∞, which are VASP's.", "check_against_measurements": {"summary": "This method failed its check, against 20 barriers for holes by photoemission on MoS₂ and WS₂ of one or more layers. A change of insulator was 1.31 eV off (root mean square), where 0.5 was allowed and predicting no change gives 1.28. The values were 1.0 eV off, and the worst, one each of TiO₂ and ZnO, 2.5 eV. Three changes of channel on silica were 0.95 eV off, against 0.57. Six conduction edges by internal photoemission were from 0.4 eV too low to 1.4 eV too high. These figures are from before hydrogen was tethered to the anions in the melt. The channel's gap, which the barrier for electrons subtracts, is unchecked, as are the density, the permittivity and the bonds.", "properties": {}}, "caveats": ["The barriers rest on the dipoles of the film's faces, which the potential and the assumed amount of hydrogen set, and the standard errors leave that out. The potential feels no long-range field, and nothing keeps a film unpolarised. So a stack's barriers are for the film's middle, between faces whose own can differ by 2 eV. An insulator that is grown on a sheet may meet it quite differently, and its screening of the sheet's gap isn't included.", "A stack has a gap if r²SCAN gives it over 0.3 eV at its one k-point. The others are averaged in, and the mean is unsound if they are the majority.", "By our own rule, a cell is partly crystallised if its cations' strongest Bragg peak is over half a perfect crystal's. Glassy ones have 0.15 to 0.4 of it, and some lie between.", "The hybrid's gaps of these glasses can miss those of real films by about 2 eV either way. Silica's is 9.9 eV against a measured 8.9 (Afanas'ev and Stesmans, 2000).", "The quick quench leaves defects in some films, such as molecules of water, or silicon with under four anions."], "this_stack": {"electron_barrier_ev": 1.636, "hole_barrier_ev": 1.442, "r2scan_gap_at_one_k_point_ev": 1.458}, "mean_of_all_stacks": {"electron_barrier_ev": 1.585, "hole_barrier_ev": 1.494, "percent_with_a_gap": 100.0}, "partly_crystallised": false, "strongest_bragg_peak_of_the_cations": 0.163, "closest_pair_across_without_hydrogen": {"atoms": "Se–O", "angstrom": 3.05}, "hydrogens_on_no_anion": 0, "oxygens_with_two_or_more_hydrogens": 0, "quench_ps": 15.0, "structure_from_learned_potential": {"lattice_angstrom": [[11.424, 0.0, 0.0], [-5.712, 9.894, 0.0], [0.0, 0.0, 27.444]], "sites_fractional": [["W", 0.1566, 0.6604, 0.0623], ["Se", 0.8225, 0.3267, 0.002], ["Se", 0.8229, 0.3274, 0.1233], ["W", 0.3237, 0.9942, 0.0628], ["Se", 0.9891, 0.6608, 0.0019], ["Se", 0.9901, 0.6614, 0.1222], ["W", 0.1565, 0.1617, 0.0627], ["Se", 0.8211, 0.8268, 0.0025], ["Se", 0.8223, 0.8278, 0.1229], ["W", 0.3225, 0.4941, 0.0628], ["Se", 0.9894, 0.1603, 0.002], ["Se", 0.9893, 0.1605, 0.1232], ["W", 0.4886, 0.8271, 0.0627], ["Se", 0.1559, 0.4934, 0.0019], ["Se", 0.1556, 0.494, 0.1234], ["W", 0.4889, 0.3268, 0.0629], ["Se", 0.1569, 0.9947, 0.0025], ["Se", 0.1556, 0.9939, 0.1229], ["W", 0.6548, 0.661, 0.0629], ["Se", 0.3233, 0.3278, 0.0021], ["Se", 0.3224, 0.3275, 0.1235], ["W", 0.8221, 0.994, 0.0627], ["Se", 0.4888, 0.6605, 0.002], ["Se", 0.4886, 0.6609, 0.1236], ["W", 0.6557, 0.1605, 0.0629], ["Se", 0.3229, 0.8275, 0.0019], ["Se", 0.322, 0.8267, 0.1233], ["W", 0.8227, 0.4934, 0.0624], ["Se", 0.4899, 0.1611, 0.0021], ["Se", 0.4893, 0.1606, 0.1237], ["W", 0.9885, 0.8275, 0.0625], ["Se", 0.6556, 0.4939, 0.0023], ["Se", 0.6559, 0.4946, 0.1229], ["W", 0.9894, 0.3272, 0.0627], ["Se", 0.6556, 0.9939, 0.0021], ["Se", 0.6556, 0.9936, 0.1234], ["Al", 0.4376, 0.3397, 0.3359], ["Al", 0.8732, 0.6471, 0.7555], ["Sc", 0.8669, 0.7907, 0.4674], ["O", 0.0498, 0.9405, 0.4966], ["N", 0.1937, 0.7485, 0.4849], ["N", 0.2495, 0.5388, 0.537], ["O", 0.0868, 0.8776, 0.31], ["O", 0.989, 0.367, 0.6058], ["O", 0.1642, 0.8192, 0.3868], ["O", 0.4204, 0.7982, 0.4007], ["Al", 0.4487, 0.7847, 0.3352], ["Sc", 0.283, 0.7171, 0.6417], ["N", 0.8478, 0.6099, 0.4859], ["O", 0.6988, 0.3221, 0.7817], ["O", 0.86, 0.0808, 0.5153], ["O", 0.8462, 0.5119, 0.3886], ["Sc", 0.1638, 0.1437, 0.4753], ["O", 0.7245, 0.5712, 0.7213], ["N", 0.063, 0.3286, 0.3298], ["N", 0.4127, 0.2722, 0.792], ["Sc", 0.4703, 0.8798, 0.7302], ["O", 0.9694, 0.5665, 0.7594], ["O", 0.9969, 0.0034, 0.678], ["Al", 0.7703, 0.6064, 0.3743], ["Al", 0.4977, 0.7367, 0.4443], ["N", 0.575, 0.5035, 0.3767], ["O", 0.47, 0.0642, 0.738], ["O", 0.6123, 0.3155, 0.4979], ["O", 0.3824, 0.2751, 0.4496], ["N", 0.3804, 0.8918, 0.3113], ["Sc", 0.1786, 0.8918, 0.5403], ["N", 0.415, 0.5571, 0.4582], ["Al", 0.4194, 0.5535, 0.5261], ["O", 0.9596, 0.8072, 0.2146], ["O", 0.5429, 0.8293, 0.7817], ["O", 0.5936, 0.6077, 0.6547], ["Al", 0.0001, 0.3734, 0.6735], ["Sc", 0.9849, 0.9219, 0.7461], ["Sc", 0.1659, 0.4697, 0.4598], ["Al", 0.225, 0.1402, 0.781], ["Sc", 0.999, 0.4861, 0.3569], ["N", 0.9863, 0.7689, 0.7052], ["Al", 0.6612, 0.7761, 0.7826], ["N", 0.5137, 0.8484, 0.6567], ["N", 0.355, 0.1155, 0.5353], ["N", 0.3012, 0.3533, 0.3652], ["N", 0.0141, 0.6626, 0.5659], ["N", 0.1108, 0.959, 0.597], ["Sc", 0.5699, 0.6099, 0.316], ["O", 0.5127, 0.4202, 0.2808], ["O", 0.4327, 0.1836, 0.3481], ["Al", 0.4523, 0.2951, 0.5117], ["Al", 0.106, 0.2107, 0.3795], ["O", 0.8255, 0.5229, 0.225], ["Sc", 0.1746, 0.3613, 0.5777], ["O", 0.9701, 0.332, 0.7897], ["O", 0.2741, 0.439, 0.8048], ["O", 0.4174, 0.4445, 0.7207], ["Sc", 0.9502, 0.7065, 0.2721], ["O", 0.6963, 0.156, 0.4587], ["Al", 0.1981, 0.8097, 0.3228], ["Sc", 0.5023, 0.0029, 0.6137], ["N", 0.6802, 0.8618, 0.4439], ["Al", 0.305, 0.7223, 0.5274], ["Al", 0.0081, 0.8656, 0.6469], ["Sc", 0.8898, 0.1687, 0.4468], ["O", 0.321, 0.8262, 0.5801], ["Sc", 0.8169, 0.633, 0.5618], ["O", 0.7644, 0.6108, 0.3068], ["O", 0.5592, 0.191, 0.2634], ["O", 0.1423, 0.2168, 0.7494], ["O", 0.9621, 0.8609, 0.9053], ["O", 0.5734, 0.6031, 0.7995], ["N", 0.8698, 0.7935, 0.3884], ["Sc", 0.7922, 0.0028, 0.6744], ["O", 0.181, 0.5429, 0.3908], ["Al", 0.1166, 0.351, 0.7685], ["Sc", 0.687, 0.413, 0.2734], ["O", 0.6809, 0.1683, 0.6342], ["O", 0.6245, 0.8094, 0.34], ["Al", 0.5448, 0.2381, 0.7531], ["Al", 0.7725, 0.8882, 0.3843], ["O", 0.2098, 0.0338, 0.7333], ["Al", 0.236, 0.4652, 0.344], ["O", 0.3707, 0.0598, 0.6443], ["Al", 0.9441, 0.8861, 0.846], ["Al", 0.5208, 0.7005, 0.6271], ["Sc", 0.2754, 0.1447, 0.5999], ["N", 0.8923, 0.0723, 0.3812], ["N", 0.2654, 0.8047, 0.7065], ["O", 0.6381, 0.0984, 0.3459], ["N", 0.1017, 0.2695, 0.4466], ["O", 0.9782, 0.4531, 0.4828], ["O", 0.5749, 0.3202, 0.6912], ["Sc", 0.6685, 0.8858, 0.5241], ["Sc", 0.9552, 0.9885, 0.5595], ["N", 0.2262, 0.2874, 0.643], ["Al", 0.2884, 0.8385, 0.4297], ["Al", 0.423, 0.4368, 0.4179], ["O", 0.1566, 0.4376, 0.7114], ["Al", 0.5681, 0.4713, 0.6928], ["O", 0.0811, 0.0247, 0.8152], ["O", 0.8443, 0.7534, 0.6257], ["O", 0.7837, 0.8818, 0.833], ["N", 0.4143, 0.0233, 0.4335], ["Al", 0.0586, 0.8999, 0.3735], ["Al", 0.3143, 0.9892, 0.7025], ["O", 0.8498, 0.3599, 0.6991], ["Al", 0.084, 0.6805, 0.7114], ["O", 0.3453, 0.5773, 0.6403], ["O", 0.8796, 0.3115, 0.3995], ["Al", 0.0929, 0.1779, 0.6845], ["O", 0.6072, 0.0356, 0.5508], ["O", 0.8375, 0.369, 0.2987], ["N", 0.7698, 0.843, 0.7257], ["Sc", 0.7933, 0.3946, 0.4505], ["Al", 0.2959, 0.44, 0.6791], ["O", 0.4636, 0.8102, 0.4966], ["O", 0.7979, 0.8034, 0.5332], ["Al", 0.3432, 0.1238, 0.4061], ["O", 0.4145, 0.4025, 0.5456], ["Sc", 0.5886, 0.0131, 0.4105], ["Al", 0.7605, 0.7159, 0.6821], ["Sc", 0.8039, 0.1532, 0.5758], ["O", 0.9048, 0.7638, 0.8005], ["O", 0.5376, 0.6944, 0.5637], ["O", 0.3832, 0.6118, 0.3178], ["Al", 0.4366, 0.4528, 0.7852], ["O", 0.0756, 0.6432, 0.3041], ["O", 0.9507, 0.2005, 0.6848], ["N", 0.8038, 0.9949, 0.6042], ["Al", 0.8642, 0.3823, 0.7642], ["O", 0.1281, 0.1857, 0.5488], ["Al", 0.0136, 0.6203, 0.4996], ["N", 0.1601, 0.0727, 0.3993], ["O", 0.0693, 0.572, 0.6603], ["Al", 0.492, 0.0765, 0.3157], ["Sc", 0.8602, 0.2022, 0.3386], ["Al", 0.968, 0.5202, 0.6046], ["Al", 0.7156, 0.3241, 0.6577], ["O", 0.7905, 0.4568, 0.6143], ["Sc", 0.5259, 0.1088, 0.5], ["H", 0.0147, 0.9037, 0.2144], ["H", 0.8961, 0.3919, 0.2705], ["H", 0.5115, 0.1598, 0.2329], ["H", 0.8174, 0.5475, 0.1921], ["H", 0.0425, 0.9131, 0.9243], ["H", 0.2903, 0.5184, 0.8227], ["H", 0.4438, 0.2641, 0.8262], ["H", 0.7532, 0.9338, 0.851]]}, "structure_after_r2scan": {"lattice_angstrom": [[11.424, 0.0, 0.0], [-5.712, 9.894, 0.0], [0.0, 0.0, 27.444]], "sites_fractional": [["W", 0.1422, 0.6665, 0.062], ["Se", 0.8086, 0.3329, 0.0013], ["Se", 0.8092, 0.3334, 0.1232], ["W", 0.3093, 0.9998, 0.0628], ["Se", 0.9752, 0.6668, 0.0011], ["Se", 0.9763, 0.6675, 0.1223], ["W", 0.1424, 0.1676, 0.0625], ["Se", 0.8073, 0.833, 0.0015], ["Se", 0.8087, 0.8335, 0.1235], ["W", 0.3087, 0.4999, 0.0625], ["Se", 0.9751, 0.1661, 0.0015], ["Se", 0.9752, 0.1666, 0.1233], ["W", 0.475, 0.8333, 0.0626], ["Se", 0.1422, 0.4996, 0.0014], ["Se", 0.1416, 0.5, 0.1232], ["W", 0.4747, 0.333, 0.0626], ["Se", 0.1432, 0.0007, 0.0024], ["Se", 0.1413, 0.9997, 0.1231], ["W", 0.642, 0.6677, 0.0625], ["Se", 0.3089, 0.3337, 0.0016], ["Se", 0.3085, 0.3335, 0.1236], ["W", 0.8083, 0.9993, 0.0625], ["Se", 0.4752, 0.6669, 0.0017], ["Se", 0.4751, 0.6668, 0.1235], ["W", 0.6424, 0.1669, 0.0625], ["Se", 0.309, 0.8338, 0.0015], ["Se", 0.3081, 0.8325, 0.1235], ["W", 0.8091, 0.4997, 0.062], ["Se", 0.4754, 0.1667, 0.0018], ["Se", 0.4757, 0.1668, 0.1236], ["W", 0.974, 0.833, 0.0622], ["Se", 0.6416, 0.5002, 0.0017], ["Se", 0.6419, 0.5003, 0.1229], ["W", 0.9752, 0.3331, 0.0622], ["Se", 0.6418, 0.9999, 0.0017], ["Se", 0.642, 0.9999, 0.1234], ["Al", 0.4416, 0.3397, 0.3361], ["Al", 0.8758, 0.6443, 0.7556], ["Sc", 0.8721, 0.791, 0.4673], ["O", 0.0547, 0.9399, 0.497], ["N", 0.1966, 0.7445, 0.4846], ["N", 0.2544, 0.5376, 0.5376], ["O", 0.0901, 0.8776, 0.3097], ["O", 0.9925, 0.3649, 0.6056], ["O", 0.1667, 0.8173, 0.3864], ["O", 0.4232, 0.7952, 0.4007], ["Al", 0.4524, 0.7839, 0.3352], ["Sc", 0.2861, 0.7153, 0.6409], ["N", 0.8521, 0.6104, 0.4862], ["O", 0.7018, 0.3197, 0.782], ["O", 0.8641, 0.0812, 0.5159], ["O", 0.8475, 0.5089, 0.3886], ["Sc", 0.1698, 0.1437, 0.4756], ["O", 0.728, 0.5691, 0.7209], ["N", 0.0658, 0.3315, 0.3296], ["N", 0.4148, 0.2697, 0.7922], ["Sc", 0.4731, 0.878, 0.7297], ["O", 0.9732, 0.5649, 0.7597], ["O", 0.9989, 0.0002, 0.6779], ["Al", 0.7731, 0.6049, 0.3747], ["Al", 0.5018, 0.7357, 0.4444], ["N", 0.5781, 0.5026, 0.3764], ["O", 0.4746, 0.0628, 0.7381], ["O", 0.6167, 0.3134, 0.4976], ["O", 0.3863, 0.2738, 0.4498], ["N", 0.3845, 0.8916, 0.3118], ["Sc", 0.1819, 0.8903, 0.5398], ["N", 0.4187, 0.5561, 0.4585], ["Al", 0.424, 0.5516, 0.5264], ["O", 0.9609, 0.8087, 0.2144], ["O", 0.542, 0.8236, 0.7812], ["O", 0.597, 0.6052, 0.6545], ["Al", 0.0032, 0.3711, 0.6736], ["Sc", 0.9861, 0.9194, 0.7461], ["Sc", 0.1698, 0.4695, 0.4601], ["Al", 0.227, 0.1372, 0.7809], ["Sc", 0.0038, 0.485, 0.3567], ["N", 0.9886, 0.7661, 0.7054], ["Al", 0.6622, 0.7728, 0.7821], ["N", 0.5173, 0.8465, 0.6565], ["N", 0.3593, 0.1138, 0.5351], ["N", 0.3039, 0.3516, 0.3654], ["N", 0.0178, 0.6617, 0.566], ["N", 0.1149, 0.957, 0.5971], ["Sc", 0.5741, 0.6103, 0.3157], ["O", 0.5169, 0.4195, 0.2809], ["O", 0.4375, 0.1838, 0.3486], ["Al", 0.4574, 0.2935, 0.5114], ["Al", 0.1105, 0.2096, 0.3798], ["O", 0.8286, 0.522, 0.2253], ["Sc", 0.1771, 0.3594, 0.5778], ["O", 0.9726, 0.3294, 0.79], ["O", 0.2765, 0.4358, 0.8049], ["O", 0.4212, 0.4431, 0.7208], ["Sc", 0.9534, 0.706, 0.2721], ["O", 0.699, 0.1527, 0.4583], ["Al", 0.2015, 0.8095, 0.3224], ["Sc", 0.5047, 0.0014, 0.6133], ["N", 0.6846, 0.8627, 0.4438], ["Al", 0.3094, 0.7209, 0.5271], ["Al", 0.0116, 0.8635, 0.6471], ["Sc", 0.8939, 0.168, 0.4469], ["O", 0.3256, 0.8257, 0.5796], ["Sc", 0.8206, 0.6339, 0.5616], ["O", 0.7688, 0.61, 0.3072], ["O", 0.5639, 0.1913, 0.2638], ["O", 0.1435, 0.213, 0.7494], ["O", 0.9608, 0.8602, 0.9056], ["O", 0.5771, 0.6006, 0.7996], ["N", 0.8731, 0.7921, 0.3884], ["Sc", 0.7949, 0.0011, 0.6741], ["O", 0.1855, 0.5424, 0.391], ["Al", 0.1187, 0.3474, 0.7687], ["Sc", 0.6915, 0.4131, 0.2747], ["O", 0.6854, 0.1648, 0.6352], ["O", 0.6287, 0.8094, 0.34], ["Al", 0.5481, 0.2365, 0.7533], ["Al", 0.777, 0.8882, 0.3843], ["O", 0.2128, 0.0316, 0.7331], ["Al", 0.2401, 0.4643, 0.344], ["O", 0.3752, 0.0593, 0.6443], ["Al", 0.9444, 0.8831, 0.8456], ["Al", 0.5236, 0.6975, 0.6271], ["Sc", 0.2792, 0.1447, 0.5997], ["N", 0.8981, 0.0728, 0.3813], ["N", 0.2682, 0.8032, 0.706], ["O", 0.6427, 0.0985, 0.3459], ["N", 0.1067, 0.2694, 0.4472], ["O", 0.9802, 0.4503, 0.4837], ["O", 0.578, 0.3178, 0.6914], ["Sc", 0.6725, 0.8855, 0.5236], ["Sc", 0.9595, 0.9885, 0.5595], ["N", 0.2288, 0.2851, 0.6431], ["Al", 0.2906, 0.8352, 0.4292], ["Al", 0.426, 0.4355, 0.4179], ["O", 0.1593, 0.4343, 0.7115], ["Al", 0.5715, 0.4691, 0.6927], ["O", 0.0837, 0.0201, 0.8152], ["O", 0.8478, 0.7528, 0.6258], ["O", 0.7867, 0.8821, 0.8317], ["N", 0.4169, 0.0206, 0.4336], ["Al", 0.0618, 0.899, 0.3733], ["Al", 0.3186, 0.9889, 0.7025], ["O", 0.8534, 0.3578, 0.6995], ["Al", 0.0869, 0.6784, 0.7114], ["O", 0.3478, 0.575, 0.6406], ["O", 0.8839, 0.3101, 0.4], ["Al", 0.0951, 0.1747, 0.6844], ["O", 0.6114, 0.0352, 0.551], ["O", 0.8407, 0.3683, 0.2999], ["N", 0.7709, 0.8401, 0.7254], ["Sc", 0.7961, 0.391, 0.45], ["Al", 0.2989, 0.4378, 0.6794], ["O", 0.4675, 0.8094, 0.4965], ["O", 0.8026, 0.8034, 0.533], ["Al", 0.3463, 0.1215, 0.4061], ["O", 0.4209, 0.4011, 0.5458], ["Sc", 0.5905, 0.0101, 0.41], ["Al", 0.7636, 0.7137, 0.682], ["Sc", 0.8074, 0.1536, 0.5761], ["O", 0.906, 0.7604, 0.8005], ["O", 0.5417, 0.6929, 0.5639], ["O", 0.3878, 0.6108, 0.3179], ["Al", 0.4395, 0.4508, 0.7854], ["O", 0.0783, 0.6432, 0.3037], ["O", 0.9533, 0.198, 0.6848], ["N", 0.8099, 0.9958, 0.6041], ["Al", 0.8675, 0.3806, 0.7646], ["O", 0.1346, 0.1843, 0.5492], ["Al", 0.0162, 0.6175, 0.5001], ["N", 0.1634, 0.071, 0.3996], ["O", 0.0723, 0.5695, 0.6603], ["Al", 0.4963, 0.0764, 0.3158], ["Sc", 0.8645, 0.2016, 0.3384], ["Al", 0.9709, 0.5187, 0.6045], ["Al", 0.7194, 0.3215, 0.6581], ["O", 0.7931, 0.4528, 0.6141], ["Sc", 0.53, 0.1063, 0.4995], ["H", 0.0161, 0.9053, 0.2167], ["H", 0.9004, 0.3915, 0.272], ["H", 0.5077, 0.165, 0.2351], ["H", 0.8218, 0.5565, 0.1941], ["H", 0.0479, 0.901, 0.9208], ["H", 0.2886, 0.5092, 0.8256], ["H", 0.4448, 0.2612, 0.8266], ["H", 0.7595, 0.9391, 0.8481]]}, "definitions": "The barrier for holes is the channel's valence edge less the insulator's, and that for electrons is the insulator's conduction edge less the channel's. By our own rule, the glass's valence edge passes over one filled level for every 20 anions, which in oxides usually puts it 0.2 to 0.7 eV under the highest, and with nitrogen can put it further. Its conduction edge passes over up to as many empty levels that are spread over fewer than ten atoms.", "run_times": ["r²SCAN and HSE06 on the channel in our DFT code, 2 runs (3 to 12 atoms): 24 to 45 s each on 16 vCPUs (AMD EPYC, Intel Xeon).", "melt, quench and vibrations of the glass with PET-MAD, 6 runs (120 atoms): 2,406 to 2,623 s each on 4 vCPUs (AMD EPYC).", "r²SCAN relaxation of the glass in our DFT code, 6 runs (120 atoms): 150 to 354 s each on 16 vCPUs (AMD EPYC).", "levels of the glass in our DFT code, once with HSE06 and twice with dielectric-dependent PBE0, 6 runs (120 atoms): 215 to 368 s each on 16 vCPUs (AMD EPYC, Intel Xeon).", "melt and quench of the film with PET-MAD, 16 runs (150 atoms): 1,250 to 2,654 s each on 4 vCPUs (AMD EPYC, Intel Xeon).", "relaxation of the sheet on the film with PET-MAD and D3, 16 runs (186 atoms): 527 to 788 s each on 4 vCPUs (AMD EPYC).", "r²SCAN+rVV10 relaxation of the stack in our DFT code, 16 runs (186 atoms): 102 to 157 s each on 16 vCPUs (AMD EPYC)."]}